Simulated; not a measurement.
{"series": "Ga in place of Au at the dislocations of Au", "what_changes": "the dislocation", "about": "These values are gathered from the members' own records, and the series may have further members that aren't given here. A pair of members is compared in the methods that have both. The methods disagree on it if two put it in opposite orders, each by more than any stated margin, and it's otherwise too close to tell if one is within that margin. Signs are counted likewise. A percentage is null where the mean size is within the margin. Agreement between methods doesn't show that they're right.", "quantities": [{"quantity": "the binding energy at the best place found, in eV (positive for attraction)", "methods_and_checks": ["Plane-wave PAW DFT, on periodic arrays of dislocations 1 to 4 nm apart. PBEsol relaxed the structures, or RPBE those of Fe, Co and Ni, and the other methods are single points. This kind of calculation narrowly missed its check against measurements. r²SCAN gave 9 of 13 bindings within a factor of 1.5 (median error 18%), while H in Al, N in Fe, O in Ta and Ag in Al were 36 to 70% too weak. Differences between like cases had 13 of 16 signs right, but a median error of 53%, where 50% was allowed. That covers only the hosts Al, Fe, Ni, Cu, Ag, Ta and W."], "members": [{"member": "1/2⟨110⟩ 60° dislocation", "note": "Its record lists doubts.", "r²SCAN": 0.16, "RPBE": 0.1}, {"member": "1/2⟨110⟩ edge dislocation", "note": "Its record lists doubts.", "PBEsol": 0.2}]}]}